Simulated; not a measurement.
{"formula": "CuNbO3", "space_group": "R-3", "property": "band gap under pressure", "method": {"name": "r²SCAN, from cells of slightly less and more volume with the shape and atoms relaxed, at 0 K", "program": "dft", "known_error": "In our tests of r²SCAN on nine mostly stiff crystals without moments, the gap's dE/d ln V was on average 1.0 eV from the measured one and its dE/dP 7 meV per GPa, though a soft crystal's error per GPa can be many times that."}, "notes": ["The remaining notes are on the crystal's structure and ground state.", "r²SCAN binds monovalent Cu in oxides too weakly against divalent Cu and the metal, by about 0.1 eV for each Cu atom in our test against measurement. So it makes Cu₂O unstable against CuO and Cu, though the real one is stable.", "r²SCAN puts Cu's and Ag's filled d levels too high, so such a compound's gap is typically 0.8 to 1.5 eV too narrow, and can close."], "caution": "Some of these results are doubtful; see the notes after them.", "structure": {"cell": {"a": 5.259, "c": 14.244}, "sites": [["Cu", "6c", 0, 0, 0.128], ["Nb", "6c", 0, 0, 0.3523], ["O", "18f", 0.0138, 0.3719, 0.923]], "relaxed_in": "r²SCAN", "starting_structure": "a calculated one from the Open Quantum Materials Database"}, "values": {"gap_slope_with_pressure_meV_per_GPa": -8.9, "gap_slope_with_log_volume_eV": 0.96, "least_direct_gap_slope_with_log_volume_eV": 0.95, "hydrostatic_bulk_modulus_GPa": 108}, "ground_state": {"method": "r²SCAN", "program": "dft", "energy_above_hull_meV_per_atom": 106, "band_gap_eV": 1.31, "magnetic_order": "none"}, "notes_on_the_results": {"notes": ["With 2% less and more volume (steps of 0.02 in ln V), and the shape and atoms relaxed, the pressure changes by +2.42 and −1.91 GPa, which is a bulk modulus of 108 GPa. Each 1% of volume changes a by 0.18% and c by 0.65%.", "The r²SCAN gap changes by −15 meV when squeezed and by +23 meV when stretched, so dE/d ln V is 0.96 eV and dE/dP is −8.9 meV per GPa. The two sides differ, so that slope is rough.", "The gap stays direct, so the least direct gap has nearly the same slope.", "In this method a strain lowers the structure's energy, so it is mechanically unstable, and these results are for it with its symmetry kept.", "A slope of under 1 eV in the volume is within the method's error, so even its sign is unsure.", "The remaining notes are on the crystal's structure and ground state.", "Another structure of this formula, a measured one (COD 1530352) in space group C2/m, lies 74 meV per atom below the crystal."]}, "run_times": {"this_property": ["r²SCAN relaxation in a fixed cell, 5 runs (10 atoms, 7×7×7 k-mesh): from 6 s (1 step) to 13 s (5 steps) on 16 vCPUs (AMD EPYC), summing to 48 s.", "r²SCAN single point with band energies, 3 runs (10 atoms, 98 k-points, bands at 55 k-points): 8 s each on 4 vCPUs (Intel Xeon), summing to 24 s.", "Together these used 14 vCPU-minutes."]}}